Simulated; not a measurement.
{"formula": "Te2I", "space_group": "Pnma", "property": "electric field gradients and quadrupole couplings", "method": {"name": "r²SCAN+rVV10", "program": "dft", "known_error": "In our tests on 74 crystals, 83 quadrupole couplings of various elements lay typically 10% from the measured ones, and within 25% four times in five, though small ones can be far off."}, "notes": ["The gradients are for atoms at rest. Vzz is the tensor's principal value of largest size. A coupling is the size of eQVzz/h, for the isotope's tabulated quadrupole moment Q (Stone, IAEA, INDC(NDS)-0833, 2021). A site's number counts its element's sites in the structure's order.", "Spin–orbit coupling is left out, which can move the gradients at and beside Te and I. In our tests it moved some heavy elements' by next to nothing, and Bi's in Bi₂Se₃ by over half.", "The remaining notes are on the crystal's structure and ground state.", "With spin–orbit coupling a gap in r²SCAN+rVV10 is usually too narrow, so it needn't be nearer the real one than the gap without."], "caution": "Some of these results are doubtful; see the notes after them.", "structure": {"cell": {"a": 15.577, "b": 4.129, "c": 13.833}, "sites": [["Te", "4c", 0.075, 0.25, 0.2311], ["Te", "4c", 0.2222, 0.25, 0.5567], ["Te", "4c", 0.3157, 0.25, 0.1939], ["Te", "4c", 0.4105, 0.25, 0.5859], ["I", "4c", 0.1563, 0.25, 0.864], ["I", "4c", 0.4462, 0.25, 0.8952]], "relaxed_in": "r²SCAN+rVV10", "starting_structure": "a measured one from the Crystallography Open Database"}, "values": {"sites": {"Te1": {"Vzz_1e21_V_per_m2": -100, "asymmetry": 0.02}, "Te2": {"Vzz_1e21_V_per_m2": 18.1, "asymmetry": 0.98}, "Te3": {"Vzz_1e21_V_per_m2": -99.6, "asymmetry": 0.01}, "Te4": {"Vzz_1e21_V_per_m2": 29.0, "asymmetry": 0.53}, "I1": {"Vzz_1e21_V_per_m2": -30.3, "asymmetry": 0.85, "Vzz_axis": "at 89° to its shortest bond (to Te)", "isotope": "127I", "quadrupole_coupling_size_MHz": 504, "highest_NQR_line_MHz": 137}, "I2": {"Vzz_1e21_V_per_m2": -38.2, "asymmetry": 0.43, "Vzz_axis": "at 90° to its shortest bond (to Te)", "isotope": "127I", "quadrupole_coupling_size_MHz": 635, "highest_NQR_line_MHz": 184}}}, "ground_state": {"method": "r²SCAN+rVV10", "program": "dft", "energy_above_hull_meV_per_atom": 0, "magnetic_order": "none"}, "notes_on_the_results": {"notes": ["By Löwdin's projections, I1's p orbital along the axis of Vzz holds 1.91 electrons, and the two across it 1.69 each on average; I2's p orbital along the axis of Vzz holds 1.94 electrons, and the two across it 1.65 each on average. These counts move charge from anions to cations, so they compare only between sites with like neighbours, and to about 0.03 electron. In our tests such counts followed large changes of a gradient, but not always those of about 10%.", "Where the asymmetry is near 1, Vzz's sign and axis say little.", "The remaining notes are on the crystal's structure and ground state.", "The ground state's band edges weren't searched for again with spin–orbit coupling, so its gap with that may be too wide.", "At its size, the gap in r²SCAN+rVV10 is typically 20 to 40% too narrow, by our tests, and can be under half the real one."]}, "run_times": {"this_property": ["r²SCAN+rVV10 single point with electric field gradients (24 atoms, 60 k-points): 57 s on 16 vCPUs (Intel Xeon).", "r²SCAN+rVV10 single point (24 atoms, 60 k-points): 74 s on 16 vCPUs (Intel Xeon).", "Together these used 35 vCPU-minutes."]}}